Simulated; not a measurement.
{"formula": "V2O5", "space_group": "P2_1/m", "property": "point defect", "of": {"defect": "interstitial V"}, "method": {"name": "HSE06 supercell at one k-point, with the atoms held where r²SCAN+rVV10 left them after a search in PBEsol, and corrected for its size", "program": "VASP 6.6.1, with our DFT code for the band gap and the permittivities, and pydefect 0.10.1 for the correction", "known_error": "This sort of defect wasn't checked systematically, but donors' levels deeper than 0.1 eV were 0.3 eV from measured ones on average, and anion vacancies' 0.5 eV."}, "notes": ["Charges from +5 to +1 were calculated, in a supercell of 84 atoms whose images lie 10.0 Å apart. There, at one mean-value k-point, away from Γ, VASP relaxed 25 defect structures with PBEsol, and then, with r²SCAN+rVV10, the best at each charge that the defect held. A relaxation stops, often at its first step in the second functional, once it is predicted to gain under 4 meV more in the first or 8 meV in the second, and that gain is counted. One that runs out of steps may have up to 50 meV left. The size correction (after Kumagai and Oba) uses a static permittivity of 6 to 48 by axis.", "VASP then ran HSE06 on six of the defect's structures and on the perfect cell, with the atoms held. Those are the states that were stable in r²SCAN or might become so, and the hybrid hasn't tested any other charge. The valence-band top is the perfect cell's highest level, moved by r²SCAN's step from its k-point to the true top, and the gap of 2.9 eV is HSE06's by our DFT code.", "Only its likeliest places were calculated, so a lower one may have been missed. Only the nearest neighbours are listed, so longer bonds may be left out.", "In such a compound of V, HSE06's gap may be too wide as well as too narrow, and the levels' depths err with it.", "The remaining notes are on the crystal's structure and ground state.", "The measured crystal that matches it was made under high pressure, and may be only metastable at normal pressure.", "A real form can lie above another if it is made at high pressure or temperature. DFT can also misrank two forms, as r²SCAN puts rutile above anatase, and hcp Co above bcc.", "The gap in r²SCAN+rVV10 is typically 20 to 30% too narrow, by our tests."], "caution": "Some of these results are doubtful; see the notes after them.", "structure": {"cell": {"a": 6.261, "b": 3.537, "c": 7.043, "beta": 90.46}, "sites": [["V", "2e", 0.1953, 0.25, 0.4002], ["V", "2e", 0.742, 0.25, 0.2181], ["O", "2e", 0.0369, 0.25, 0.1983], ["O", "2e", 0.261, 0.25, 0.6958], ["O", "2e", 0.4397, 0.25, 0.3242], ["O", "2e", 0.6765, 0.25, 0.0038], ["O", "2e", 0.8542, 0.25, 0.5325]], "relaxed_in": "r²SCAN+rVV10", "starting_structure": "a measured one from the Crystallography Open Database"}, "values": {"host_band_gap_eV": 2.89, "stable_charges": null, "transition_levels": [{"charges": "+5/+4", "above_valence_band_eV": null, "below_conduction_band_eV": null}, {"charges": "+4/+2", "above_valence_band_eV": null, "below_conduction_band_eV": null}, {"charges": "+2/+1", "above_valence_band_eV": null, "below_conduction_band_eV": null}, {"charges": "+1/0", "above_valence_band_eV": null, "below_conduction_band_eV": null}]}, "ground_state": {"method": "r²SCAN+rVV10", "program": "our DFT code", "energy_above_hull_meV_per_atom": 16, "magnetic_order": "none"}, "notes_on_the_results": {"notes": ["A carrier that is widely spread in r²SCAN isn't shown to be localised in the hybrid. In so small a cell its exchange with itself and the size correction then make its level too deep, so that isn't settled.", "As the Fermi level rises through the gap, the defect's charge seems to go from +5 to +4, then +2, then +1, then 0. (+5/+4) isn't settled, and came out 1.25 eV above the valence-band top and 1.64 eV below the conduction-band bottom. (+4/+2) isn't settled: at a charge of +3, a further electron may well be held like the one before it, but this method can't show by how much. Whatever that state's energy, the charges +4 and +2 cross 2.09 eV above the valence-band top and 0.80 eV below the conduction-band bottom. The charge of +2 may not be stable at all, since the state at a charge of +3 may lie lower. (+2/+1) isn't settled, and came out 2.70 eV above the valence-band top and 0.19 eV below the conduction-band bottom. (+1/0) isn't settled: at a charge of 0, a further electron may well be held like the one before it, but this method can't show by how much. It isn't known whether the defect can turn negative.", "Counting from the valence-band top, the study from r²SCAN+rVV10's energies, in the same gap, has (+5/+4) at 2.02 eV; (+4/+2) unsettled at 2.25 eV; (+2/+1) not settled; (+1/0) not settled. That study's energy at a charge of +4 isn't plain r²SCAN's, whose self-interaction tends to spread a carrier. The trapped electron's energy is taken from its orbital, as calculated in the same structure without that carrier. Not all of that study's levels are settled.", "At a charge of +2, with three unpaired electrons and 68% of the atoms' spin on four V, it has 5 O at 1.78 to 1.99 Å. At a charge of +4, with one unpaired electron and 80% of the atoms' spin on one V, it has 6 O at 1.82 to 2.01 Å. At a charge of +1, with two unpaired electrons and 58% of the atoms' spin on four V, it has 6 O at 1.82 to 2.00 Å. At a charge of +5, it has 6 O at 1.79 to 2.00 Å.", "At a charge of +1, HSE06 leaves a force of 2.2 eV/Å, net of any in the perfect cell, on an atom, so that state might gain up to some tenths of an eV by relaxing. With self-interaction taken out, the study in r²SCAN traps an electron 0.87 eV from the conduction-band bottom, at a charge of +4. Methods can differ by half an eV or more on such a carrier, even on one structure.", "Where V has a partly filled d or f shell, its levels are less sure, since its structures and spins are r²SCAN's, and a hybrid too can misplace such a shell. At a charge of +1 the host's own atoms have taken moments in the hybrid, which the runs without spin lack. That can make it far too stable, so these levels and energies can't be trusted. At a charge of +5 the correction for the cell's size is 1.9 eV. It takes the charge as a point, and hasn't been tested here at so high a charge, so what rests on that state is less sure than usual.", "These further numbers aren't settled. By HSE06's own states, at +5, +4, +3, +2 and +1, (+4/+3) lies 0.11 eV inside the conduction band.", "The remaining notes are on the crystal's structure and ground state.", "The crystal lies 16 meV per atom above another structure of this formula, one from our own calculations in space group P4/n."]}, "run_times": {"this_property": ["Our DFT code, r²SCAN single point, 2 runs (14 atoms): 8 s (60 k-points) and 17 s (252 k-points) on 4 vCPUs.", "Our DFT code, r²SCAN single point with band energies (14 atoms, 60 k-points, bands at 137 k-points): 7 s on 16 vCPUs (AMD EPYC).", "Our DFT code, r²SCAN single point with band energies, 4 runs (14 atoms): from 6 s (60 k-points, bands at 10 k-points) to 11 s (108 k-points, bands at 4 k-points) on 4 vCPUs, summing to 37 s.", "Our DFT code, HSE06 single point with band energies (14 atoms, 72 k-points, bands at 6 k-points): 93 s on 16 vCPUs (AMD EPYC).", "Our DFT code, r²SCAN DFPT Γ-point phonons, permittivity and Born charges with their ground state (14 atoms, 96 k-points, further k-points of its own for the field's response): 23 s on 16 vCPUs (AMD EPYC).", "pydefect, finite-size charge corrections, 43 runs: 2 to 12 s each on 4 vCPUs, summing to 2.3 min.", "Its runs, timed or not, include those on the perfect crystal, and the semilocal search for the defect's structures."]}}